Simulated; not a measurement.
{"formula": "CeIr2Si2", "space_group": "I4/mmm", "property": "optical response and colour of a metal", "method": {"name": "r²SCAN", "program": "dft", "known_error": "In our tests on 21 metals, its reflectance near 633 nm missed the measured one by 4 percentage points in the median, but by 19 to 28 in copper, TiN and AuAl₂, and in an earlier test by 38 in VN."}, "notes": ["The spectrum is that of independent particles, without local fields or spin–orbit coupling. The free electrons' damping isn't calculated, but taken as 0.1 eV. The transitions between bands are smeared by 0.1 eV, and their lifetimes, which would smooth peaks and dips, are left out.", "A reflectance is a flat surface's at normal incidence, and the colour is that of its mirror reflection in daylight. They and ε are means over polarisations. The film is free-standing and has that mean ε, and the sunlight is AM1.5G. The sphere is far smaller than the wavelength, and a value for a range is a mean over photon energy.", "The lowest plasmon is taken as the first energy at which ε₁ rises through zero with an ε₂ under 2, or under 5 if that zero is sharp. The strongest peak of energy loss can lie far higher. Over 8 eV ε₁ often grazes zero, so the plasmon can be many eV wide, and another zero could have counted. Its energy hasn't been tested against measurement.", "The remaining notes are on the crystal's structure and ground state.", "r²SCAN leaves the 4f electron of trivalent Ce at the Fermi level, which can make an insulator a metal. A partly filled 4f shell has several states in r²SCAN, and a calculation can end in one that is up to 0.1 eV per atom above the lowest.", "r²SCAN can give a metal moments that are too large, or that the real one lacks, and can choose the wrong order."], "caution": "Some of these results are doubtful; see the notes after them.", "values": {"unscreened_plasma_energy_of_free_electrons_eV": 1.82, "polarisation_of_plasmon_and_onset": "along c", "lowest_plasmon_eV": 16.96, "interband_onset_eV": null, "reflectance_percent": {"450 nm": 46, "550 nm": 51, "633 nm": 51, "650 nm": 51}, "permittivity_at_633_nm": {"ε1": 6.0, "ε2": 20}, "interband_ε2": {"0.5 eV": 40, "0.75 eV": 43, "1 eV": 31, "1.25 eV": 25, "1.5 eV": 24, "2 eV": 20, "3 eV": 12, "5 eV": 9.5}, "colour_CIELAB": {"L*": 76, "a*": -1, "b*": 5, "C*": 5}, "sunlight_absorbed_by_an_opaque_piece_percent": 48, "daylight_through_a_10_nm_film_percent": 24, "width_of_hyperbolic_range_eV": null, "absorption_of_a_small_sphere_in_water_um2_per_um3": {"400 to 700 nm": 15, "700 to 1350 nm": 4.5}, "mean_interband_ε2_from_800_to_2500_nm": 33}, "structure": {"cell": {"a": 4.098, "c": 10.125}, "sites": [["Ce", "2a", 0, 0, 0], ["Ir", "4d", 0, 0.5, 0.25], ["Si", "4e", 0, 0, 0.3753]], "relaxed_in": "r²SCAN", "starting_structure": "a measured one from the Crystallography Open Database"}, "ground_state": {"method": "r²SCAN", "program": "dft", "energy_above_hull_meV_per_atom": 0, "magnetic_order": "antiferromagnetic"}, "notes_on_the_results": {"notes": ["The free electrons' plasma energy is 1.82 eV (1.8 across c and 1.9 along c). The plasmon is given for light polarised along c, where the crystal conducts best. That polarisation's ε₁ first rises through zero at 0.19 eV, but with an ε₂ of 113 that is too damped to count as a plasmon. The lowest zero that is sharp, or has little loss, is the plasmon at 16.96 eV.", "For light polarised along c, the ε₂ of the transitions between bands is already over 1 at 0.3 eV, the lowest energy that is looked at, so no onset is given. A clear window, in which it stays under 1 just above the plasmon, is looked for only where the plasmon lies under 5 eV.", "At 633 nm, by axis, ε is 9.6 + 20i across c and −1.4 + 19i along c. Depending on the polarisation, it reflects 49% across c and 54% along c, a contrast of 5 points.", "The absorption of a small sphere of it in water has no strong, clear peak between 0.5 and 5 eV, but rises to 40 μm² per μm³ by 5 eV. The sphere's plasmon needs ε₁ near −3.5 and a small ε₂.", "From 1.53 eV to 2.56 eV, ε₁ is negative for one polarisation and positive for another, and that is the widest of several such stretches. But to count as hyperbolic it has to be larger in size than ε₂ in both, and no such range is 0.05 eV wide. Within that stretch it comes nearest at 2.20 eV, where ε is 7.2 + 21i across c and −2.3 + 16i along c.", "These are the figures of the magnetic order that is given, and can change much with that order. The plasma energy and colour can be far off if the moments are false. Correlation, which makes the electrons of a narrow f band heavier, is left out, so the real plasma energies are probably lower. Its magnetic order, with its orbitals, has less symmetry than the structure, and so adds to any difference between polarisations. Domains, or warmth, would average that part out. r²SCAN misplaces the f levels of Ce, so the transitions from or to them are unreliable.", "The order of its spins splits polarisations that the structure makes alike, so its contrast between polarisations and any hyperbolic range may owe something to that order, and aren't given as values."]}, "run_times": {"this_property": ["r²SCAN single point with independent-particle optics (20 atoms, 432 k-points, 189 empty bands, spin-polarised): 4.8 h on 32 vCPUs (AMD EPYC)."]}}